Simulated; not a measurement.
{"formula": "V8CrAl2", "space_group": "C2/m", "property": "electric field gradients and quadrupole couplings", "method": {"name": "r²SCAN", "program": "dft", "known_error": "In our tests on 74 crystals, none a known magnet or with a U, 83 quadrupole couplings lay typically 10% from the measured ones, but small ones can be far off, and in four salts with nearly degenerate d orbitals Fe's Mössbauer splittings were mostly 1.6 to 3 times too large."}, "notes": ["The gradients are for atoms at rest. Vzz is the tensor's principal value of largest size. A coupling is the size of eQVzz/h, for the isotope's tabulated quadrupole moment Q (Stone, IAEA, INDC(NDS)-0833, 2021). A site's number counts its element's sites in the structure's order.", "The gradients are those of the magnetic state, whose order, uneven filling of the orbitals or slight distortion can give a site a gradient or an asymmetry that the structure's symmetry forbids. Where it makes a site's atoms differ, the largest is given. An NQR line leaves out the hyperfine field of that order, which would split it.", "The remaining notes are on the crystal's structure and ground state.", "r²SCAN puts the magnetic metals Cr, Fe and Co too low in energy beside many of their compounds, so one that has been made can seem unstable, most of all where that element is among its competing phases.", "r²SCAN can give a metal moments that are too large, or that the real one lacks, and can choose the wrong order."], "caution": "Some of these results are doubtful; see the notes after them.", "values": {"sites": {"V1": {"Vzz_1e21_V_per_m2": 5.17, "asymmetry": 0.9, "isotope": "51V", "quadrupole_coupling_size_MHz": 6.5, "highest_NQR_line_MHz": 1.27}, "V2": {"Vzz_1e21_V_per_m2": 2.61, "asymmetry": 0.12, "isotope": "51V", "quadrupole_coupling_size_MHz": 3.28, "highest_NQR_line_MHz": 0.703}, "V3": {"Vzz_1e21_V_per_m2": 2.3, "asymmetry": 0.5, "isotope": "51V", "quadrupole_coupling_size_MHz": 2.89, "highest_NQR_line_MHz": 0.603}, "Cr": {"Vzz_1e21_V_per_m2": 3.65, "asymmetry": 0.61, "isotope": "53Cr", "quadrupole_coupling_size_MHz": 13.3, "highest_NQR_line_MHz": 7.03}, "Al": {"Vzz_1e21_V_per_m2": -1.78, "asymmetry": 0.16, "Vzz_axis": "at 23° to its shortest bond (to V)", "isotope": "27Al", "quadrupole_coupling_size_MHz": 6.32, "highest_NQR_line_MHz": 1.89}}}, "structure": {"cell": {"a": 12.859, "b": 4.823, "c": 4.911, "beta": 99}, "sites": [["V", "4i", 0.0956, 0, 0.5434], ["V", "4i", 0.4989, 0, 0.7339], ["V", "8j", 0.1599, 0.2506, 0.0613], ["Cr", "2a", 0, 0, 0], ["Al", "4i", 0.3062, 0, 0.4307]], "relaxed_in": "r²SCAN", "starting_structure": "a calculated one from the Alexandria database"}, "ground_state": {"method": "r²SCAN", "program": "dft", "energy_above_hull_meV_per_atom": 149, "magnetic_order": "antiferromagnetic"}, "notes_on_the_results": {"notes": ["By Löwdin's projections, Al's p orbital along the axis of Vzz holds 0.96 electrons, and the two across it 0.86 each on average. These counts move charge from anions to cations, so they compare only between sites with like neighbours, and to about 0.03 electron. In our tests an imbalance of under 0.2 electron followed the gradient poorly.", "At V1, V2, V3 and Cr, a coarser mesh of k-points may change the gradient by up to a quarter, or by 0.04 × 10²¹ V/m² where it is small.", "Where the asymmetry is near 1, Vzz's sign and axis say little."]}, "run_times": {"this_property": ["r²SCAN single point with electric field gradients (22 atoms, 616 k-points, spin-polarised): 4.8 min on 16 vCPUs (AMD EPYC).", "r²SCAN single point with electric field gradients (22 atoms, 288 k-points, spin-polarised): 7.1 min on 32 vCPUs (AMD EPYC).", "r²SCAN single point with electric field gradients, with its SCF unconverged, 2 runs (22 atoms, 288 k-points, spin-polarised): 8.0 to 11 min each on 16 vCPUs.", "r²SCAN single point (22 atoms, 288 k-points, spin-polarised): 8.3 min on 32 vCPUs (AMD EPYC).", "Together these used 14 vCPU-hours."]}}